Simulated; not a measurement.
{"formula": "TiVN2", "space_group": "P4/mmm", "property": "magnetocrystalline anisotropy and orbital moments", "method": {"name": "r²SCAN with spin–orbit coupling, in the projected form, by second variation, summed by tetrahedra", "program": "dft", "known_error": "On 20 ferromagnetic metals in our tests, given their measured structures and orders, it had the measured easy direction for 16 and the anisotropy constant within a factor of two for 10, but another order can reverse its sign. r²SCAN has no unique form for spins that can tilt. On 60 random magnets with small cells, in the DFT code but with smearing, older PAW data and coarser k-meshes, the spin–orbit part in its multicollinear form, which we trust less, differed from the projected form's by a median of 21%, and had the other sign for 6. In the projected form, second variation came within 10% of self-consistent runs for 56 of the 58 of those that had both."}, "notes": ["In the calculated order, spins are opposed in half of the V–V pairs at 2.97 Å and in all at 4.20 Å. The real crystal's pattern can be another.", "The anisotropy is for 0 K, and includes the dipolar energy. We haven't tested the orbital moments against measurements.", "The remaining notes are on the crystal's structure and ground state.", "r²SCAN can give a metal moments that are too large, or that the real one lacks, and can choose the wrong order."], "caution": "The crystal's structure or ground state is in some doubt; see the notes after the results.", "values": {"anisotropy_constant_MJ_per_m3": 0.013, "anisotropy_energy_meV_per_magnetic_atom": 0.0031, "easy_axis": "a", "hard_axis": "c", "direction_is_clear_of_the_k_point_error": true, "orbital_moments_μB": {"spins along a": {"V": -0.018}, "spins along b": {"V": -0.02}}}, "structure": {"cell": {"a": 2.975, "c": 4.195}, "sites": [["Ti", "1a", 0, 0, 0], ["V", "1d", 0.5, 0.5, 0.5], ["N", "1b", 0, 0, 0.5], ["N", "1c", 0.5, 0.5, 0]], "relaxed_in": "r²SCAN", "starting_structure": "an ordered model of a disordered alloy, made by putting other elements into a structure from the Materials Project or the Crystallography Open Database and relaxing it with the learned potential PET-OMat"}, "ground_state": {"method": "r²SCAN", "program": "dft", "energy_above_hull_meV_per_atom": 25, "magnetic_order": "antiferromagnetic"}, "notes_on_the_results": {"notes": ["Spin–orbit coupling is added to the collinear state by second variation. In r²SCAN the spin moments within atomic spheres are V ±1.45 μB.", "The easiest direction is a. Spins along b cost 0.0031 meV per magnetic atom more, and along c, the hardest, 0.0060. The barrier between the first two is K = 0.0132 MJ/m³, to within about 0.0019 from the k-points and how they are summed. The order has less symmetry than the crystal, and this is for the domain whose spins are reversed by the shortest step along b and kept by that along a.", "In meV per magnetic atom, the energy along b less that along a is made of −0.0267 from spin–orbit coupling in second variation with smearing, −0.0008 from removing the smearing and +0.0306 from the dipolar fields between the atoms (without a sample's shape). Half the change in each element's spin–orbit energy is Ti +0.0029, V −0.0284, N −0.0013. That splits what two elements cause together equally between them, and would add up to the first part if second order were exact.", "Orbital moments are means over a site's atoms, projected on orthogonalised (Löwdin) atomic orbitals, in second variation, and positive where parallel to the atom's spin.", "The dipolar part is summed over the spin density of the run without spin–orbit coupling. It leaves out each atom's field on itself, taking an atom to be all the points that lie nearest to it. With touching spheres as the atoms, it would be +0.0297 meV per magnetic atom, in place of +0.0306.", "In its projected form, r²SCAN sees the spin density only along the direction that is being tested, so a tilt of the spins away from that direction has no exchange field.", "The finest k-mesh has 4,320 points. The directions' energies are summed on it by tetrahedra, which have no smearing but converge more slowly with the k-mesh. The density, the spin and orbital moments and the elements' shares have a Gaussian smearing of 0.1 eV. The PAW data and the cutoff, of 561 eV, are the defaults of the DFT code.", "The remaining notes are on the crystal's structure and ground state.", "In its magnetic order, a distortion strains the crystal by up to 0.3%, which is averaged out in the structure that is given."]}, "run_times": {"this_property": ["r²SCAN single point (8 atoms, 540 k-points, spin-polarised): 18 s on 4 vCPUs (Intel Xeon).", "NumPy and SciPy, dipolar sum over the spin density: 3 s on 4 vCPUs (Intel Xeon).", "r²SCAN single point with force-theorem magnetic anisotropy, continued from the converged state (8 atoms, 540 k-points, 4,320-point k-mesh for the non-self-consistent bands, spin-polarised): 3.0 min on 4 vCPUs (Intel Xeon).", "Together these used 13 vCPU-minutes."]}}